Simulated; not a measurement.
{"formula": "Sc2MgSn2", "space_group": "P4/mbm", "property": "electric field gradients and quadrupole couplings", "method": {"name": "r²SCAN", "program": "dft", "known_error": "In our tests on 74 crystals, 83 quadrupole couplings of various elements lay typically 10% from the measured ones, and within 25% four times in five, though small ones can be far off."}, "notes": ["The gradients are for atoms at rest. Vzz is the tensor's principal value of largest size. A coupling is the size of eQVzz/h, for the isotope's tabulated quadrupole moment Q (Stone, IAEA, INDC(NDS)-0833, 2021).", "Spin–orbit coupling is left out, which can move the gradients at and beside Sn. In our tests it moved some heavy elements' by next to nothing, and Bi's in Bi₂Se₃ by over half."], "caution": "Some of these results are doubtful; see the notes after them.", "structure": {"cell": {"a": 7.443, "c": 4.205}, "sites": [["Sc", "4g", 0.1728, 0.6728, 0], ["Mg", "2b", 0, 0, 0.5], ["Sn", "4h", 0.3666, 0.8666, 0.5]], "relaxed_in": "r²SCAN", "starting_structure": "a calculated one from the Alexandria database"}, "values": {"sites": {"Sc": {"Vzz_1e21_V_per_m2": 1.44, "asymmetry": 0.32, "Vzz_axis": "at right angles to c", "isotope": "45Sc", "quadrupole_coupling_size_MHz": 7.64, "highest_NQR_line_MHz": 1.62}, "Mg": {"Vzz_1e21_V_per_m2": 0.06, "asymmetry": 0.0, "isotope": "25Mg", "quadrupole_coupling_size_MHz": 0.285, "highest_NQR_line_MHz": 0.085}, "Sn": {"Vzz_1e21_V_per_m2": 14.1, "asymmetry": 0.78}}}, "ground_state": {"method": "r²SCAN", "program": "dft", "energy_above_hull_meV_per_atom": 49, "magnetic_order": "none"}, "notes_on_the_results": {"notes": ["At Mg and Sn, a coarser mesh of k-points may change the gradient by up to a quarter, or by 0.04 × 10²¹ V/m² where it is small."]}, "run_times": {"this_property": ["r²SCAN single point with electric field gradients (10 atoms, 1,664 k-points): 18 s on 16 vCPUs (AMD EPYC).", "r²SCAN single point with electric field gradients (10 atoms, 784 k-points): 30 s on 4 vCPUs (AMD EPYC).", "Together these used 6.8 vCPU-minutes."]}}